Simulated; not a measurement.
{"formula": "LaCuZnP2", "space_group": "P3m1", "property": "refractive index and optical absorption", "method": {"name": "r²SCAN by independent particles, moved to HSE06's gap, without excitons, local fields, phonons or spin–orbit coupling", "program": "dft", "known_error": "In our tests on 54 crystals with direct gaps over 1.2 eV, it missed the refractive index measured below the gap by 3% on average, while Abbe numbers were about a quarter too high, and absorption near the edge was often only half the measured."}, "notes": ["r²SCAN misplaces the f levels of La, so the transitions from or to them are unreliable.", "The onsets share the error of HSE06's gap. In our tests on 80 compounds of Cu or Ag, HSE06 missed the measured gap by 0.35 eV on average, and was usually too narrow."], "caution": "The crystal's structure or ground state is in some doubt; see the notes after the results.", "structure": {"cell": {"a": 4.055, "c": 6.789}, "sites": [["La", "1a", 0, 0, 0], ["Cu", "1b", "1/3", "2/3", 0.349], ["Zn", "1c", "2/3", "1/3", 0.6084], ["P", "1b", "1/3", "2/3", 0.7153], ["P", "1c", "2/3", "1/3", 0.2556]], "relaxed_in": "r²SCAN", "starting_structure": "a calculated one from the Alexandria database"}, "values": {"refractive_index_at_long_wavelengths": 3.83, "electronic_permittivity": 14.7, "refractive_index_at_589_nm": 4.16, "refractive_index_at_589_nm_by_polarisation": {"across c": 4.31, "along c": 3.92}, "birefringence_at_long_wavelengths": 0.161, "birefringence_at_589_nm": 0.391, "abbe_number": null, "onset_of_direct_absorption_at_1_per_μm_eV": 1.37, "onset_above_band_gap_eV": 0.88, "onset_of_direct_absorption_at_10_per_μm_eV": 1.62, "direct_absorption_at_589_nm_per_μm": 41, "efficiency_of_an_ideal_solar_cell_0.5_μm_thick_by_direct_absorption_percent": 6.7}, "ground_state": {"method": "r²SCAN", "program": "dft", "energy_above_hull_meV_per_atom": 0, "magnetic_order": "none"}, "notes_on_the_results": {"notes": ["Every transition is moved up by 0.35 eV, which makes the least direct gap 1.34 eV, as in HSE06. The band gap in HSE06 is 0.49 eV, and without phonons nothing is absorbed between the two.", "The transition across r²SCAN's least direct gap, at Γ, is forbidden or nearly so: its Kane energy 2|p|²/m is under 0.01 eV. The first transition at that point whose mean Kane energy is 1 eV or more lies 0.39 eV higher.", "The polarisations' onsets lie close together: their spread, from where one reaches 1 per μm to where all do, is 0.06 eV.", "Up to 8 eV, the mean ε₂, smoothed, has peaks of 16 at 2.0 eV, 17 at 3.4 eV and 13 at 4.6 eV.", "Light of 589 nm lies above the direct gap, so the index there is the real part of a complex one, which we haven't tested and which can change fast with the wavelength. The mean index doesn't rise from 656 nm to 486, where it is 4.69 and 3.49, so it has no Abbe number.", "Sunlight (AM1.5G) offers 66.8 mA/cm² above the band gap of 0.49 eV, of which a film 500 nm thick on a mirror, with no reflection at its front, absorbs 34.0 by direct transitions. With only the radiative loss of a perfect absorber with that gap, a film's efficiency would be 6.7%. With so indirect a gap a real film also absorbs with a phonon's help, as silicon does, and could be far more efficient.", "The remaining notes are on the crystal's structure and ground state.", "In r²SCAN, a gap as narrow as this crystal's is often half the real one, or less."]}, "run_times": {"this_property": ["HSE06 single point with band energies (5 atoms, 196 k-points, bands at 3 k-points): 21 s on 16 vCPUs (AMD EPYC).", "r²SCAN single point with independent-particle optics, 2 runs (5 atoms, 450 k-points): 17 s (1 k-point for the optics, 20 empty bands) and 5.5 min (32 empty bands) on 4 vCPUs (AMD EPYC).", "Together these used 29 vCPU-minutes."]}}